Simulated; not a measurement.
{"formula": "Li2C2O2N8·4H2O", "space_group": "P-1", "property": "band gap under pressure", "method": {"name": "r²SCAN+rVV10, from cells of slightly less and more volume with the shape and atoms relaxed, at 0 K", "program": "dft", "known_error": "In our tests of r²SCAN on nine mostly stiff crystals without moments, the gap's dE/d ln V was on average 1.0 eV from the measured one and its dE/dP 7 meV per GPa, though a soft crystal's error per GPa can be many times that."}, "notes": ["Its molecules, chains or layers are only weakly bound to one another, so the modulus, and any slope per GPa, is rough.", "The remaining notes are on the crystal's structure and ground state.", "The gap in r²SCAN+rVV10 is typically 20 to 30% too narrow, by our tests."], "caution": "Some of these results are doubtful; see the notes after them.", "structure": {"cell": {"a": 5.161, "b": 6.332, "c": 8.255, "alpha": 106.91, "beta": 99.26, "gamma": 112.18}, "sites": [["Li", "2i", 0.1594, 0.3595, 0.4065], ["C", "2i", 0.0713, 0.924, 0.0037], ["O", "2i", 0.1892, 0.7273, 0.4972], ["O", "2i", 0.2227, 0.0335, 0.3181], ["O", "2i", 0.4361, 0.4491, 0.6596], ["N", "2i", 0.1057, 0.7719, 0.8684], ["N", "2i", 0.2036, 0.9164, 0.1554], ["N", "2i", 0.261, 0.6769, 0.9403], ["N", "2i", 0.3237, 0.762, 0.1136], ["H", "2i", 0.1728, 0.8263, 0.4278], ["H", "2i", 0.377, 0.527, 0.7583], ["H", "2i", 0.3956, 0.8159, 0.571], ["H", "2i", 0.4996, 0.6557, 0.297]], "relaxed_in": "r²SCAN+rVV10", "starting_structure": "a calculated one from the Materials Cloud three-dimensional crystals database, as copied in the data set Massive Atomic Diversity"}, "values": {"gap_slope_with_pressure_meV_per_GPa": -10.1, "gap_slope_with_log_volume_eV": 0.25, "least_direct_gap_slope_with_log_volume_eV": -0.28, "hydrostatic_bulk_modulus_GPa": 24.5}, "ground_state": {"method": "r²SCAN+rVV10", "program": "dft", "energy_above_hull_meV_per_atom": 313, "band_gap_eV": 3.49, "magnetic_order": "none"}, "notes_on_the_results": {"notes": ["With 2% less and more volume (steps of 0.02 in ln V), and the shape and atoms relaxed, the pressure changes by +0.51 and −0.47 GPa, which is a bulk modulus of 24.5 GPa. Each 1% of volume changes a by 0.45%, b by 0.28% and c by −0.10%, and the angles too.", "The r²SCAN+rVV10 gap changes by −3 meV when squeezed and by +7 meV when stretched, so dE/d ln V is 0.25 eV and dE/dP is −10.1 meV per GPa. The two sides differ, so that slope is rough.", "The least direct gap changes by +6 meV when squeezed and by −5 meV when stretched, so its dE/d ln V is −0.28 eV and its dE/dP is 11.4 meV per GPa.", "A slope of under 1 eV in the volume is within the method's error, so even its sign is unsure."]}, "run_times": {"this_property": ["r²SCAN+rVV10 relaxation in a fixed cell, 11 runs (26 atoms, 168 k-points): from 11 s (1 step) to 1.7 min (7 steps) on 16 vCPUs, summing to 6.2 min.", "r²SCAN+rVV10 single point with band energies, 3 runs (26 atoms, 60 k-points): from 7 s (bands at 78 k-points) to 13 s (bands at 95 k-points) on 16 vCPUs, summing to 29 s.", "Together these used 1.8 vCPU-hours."]}}